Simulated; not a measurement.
{"formula": "PbZrO4", "space_group": "I4_1/a", "property": "lattice thermal conductivity", "of": {"temperature_K": 300}, "method": {"name": "harmonic phonons by finite displacements in r²SCAN", "program": "Our DFT code for the forces and phonopy 4.13 for the interpolation, with our own scripts for the force constants and sums", "known_error": "In our tests of r²SCAN, 11 of 136 crystals with a measured structure had an imaginary mode, and in 7 crystals whose lowest mode was at 20i to 73i cm⁻¹, VASP's lay within 9 cm⁻¹ of it."}, "notes": ["Wavevectors q are in the reciprocal axes of the conventional cell.", "The vibrations are calculated without spin–orbit coupling, which can shift them with such heavy atoms.", "The remaining notes are on the crystal's structure and ground state.", "The gap in r²SCAN is typically 20 to 30% too narrow, by our tests."], "caution": "Some of these results are doubtful; see the notes after them.", "structure": {"origin_choice": 2, "cell": {"a": 5.209, "c": 10.763}, "sites": [["Pb", "4a", 0, 0.25, 0.125], ["Zr", "4b", 0, 0.25, 0.625], ["O", "16f", 0.2166, 0.0267, 0.7816]], "relaxed_in": "r²SCAN", "starting_structure": "a calculated one from the Open Quantum Materials Database"}, "values": {"conductivity_W_per_m_K": null}, "ground_state": {"method": "r²SCAN", "program": "our DFT code", "energy_above_hull_meV_per_atom": 47, "magnetic_order": "none"}, "notes_on_the_results": {"notes": ["No conductivity was calculated, since the Boltzmann equation needs every phonon to be real.", "There are imaginary modes at 2 of the 4 wavevectors that were calculated. The lowest calculated mode is 47i cm⁻¹ at the zone-boundary point q = (0, 0, 1). It has 86% of its kinetic energy on O and 10% on Pb, and moves the atoms mostly perpendicular to c. O moves furthest. So the crystal would distort at 0 K, unless zero-point motion prevents it. Heat can make such a structure stable, which harmonic phonons can't show."]}, "run_times": {"this_property": ["Our DFT code, r²SCAN single point (12 atoms, 6×6×6 k-mesh): 14 s on 4 vCPUs (AMD EPYC).", "Our DFT code, r²SCAN single point, 42 runs: from 9 s (12 atoms, 6×6×6 k-mesh) to 24 s (24 atoms, 108 k-points) on 16 vCPUs (AMD EPYC), summing to 13 min.", "Our DFT code, r²SCAN DFPT permittivity and Born charges with their ground state (12 atoms, 5×5×5 k-mesh, further k-points of its own for the field's response): 32 s on 4 vCPUs (Intel Xeon 6975P-C).", "phonopy, phonon spectrum and thermal properties from given force constants (12 atoms): 4 s on 4 vCPUs (AMD EPYC).", "phonopy, phonon density of states from given force constants (12 atoms): 3 s on 4 vCPUs (AMD EPYC).", "Together these used 3.4 vCPU-hours."]}}